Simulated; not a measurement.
{"formula": "PuIr2", "space_group": "Fd-3m", "property": "orbital make-up of the electronic states", "method": {"name": "r²SCAN, with Löwdin's projections of the states", "program": "our DFT code", "known_error": "In our tests on 61 crystals, our DFT code and VASP agreed within 0.05 eV on a centre and 1 point on a share nine times in ten, but another choice of orbitals often changes a share by 10 to 60% of itself, and typically moves a centre by 0.1 eV, or by 0.3 for an early metal's d and 0.7 for a metal's p."}, "notes": ["Our DFT code projects the states on free atoms' orbitals, made orthogonal by Löwdin's method, and our own script averages over energy, so counts and shares are approximate.", "A shell's centre is the mean energy of the middle 80% of its filled states, over all its element's atoms, and its marks are the means around their 10% and 90% points. Its count includes its share of the bonds, so a formally empty shell has one too.", "Energies are from the Fermi level, and states are counted down to −12 eV, or −17 for Pu 6d. A shell may have gaps between its marks, so its centre is a mean and needn't be a level. Weight in a distant band can pull a mark far out, and the centre too.", "In reality the 5f states of Pu are much changed by spin–orbit coupling and by correlation, which are left out, so their figures are only a rough guide.", "Densities of states are of both spins, and are converged to about 5%, except beside narrow peaks and in dips. Those at the Fermi level are averaged over about 0.1 eV, so beside a steep edge they take in its tail.", "The rest of the states lies in shells that aren't named, such as most elements' outer s, or in no orbital, as between the atoms. Most metals' empty p shells aren't projected on, so their neighbours' counts and shares take in part of that weight.", "The d shell of Pu is wide enough to take in part of the neighbours' states, so its weight in the filled states and at the Fermi level can be too high.", "These states are calculated without spin–orbit coupling, which would split Ir 5d.", "The remaining notes are on the crystal's structure and ground state.", "A partly filled 5f shell has several states in r²SCAN, and a calculation can end in one that is up to 0.1 eV per atom above the lowest, with another gap and another ranking of the magnetic orders. In our tests, r²SCAN's volumes for metals with moments on plutonium ran from 6% too small to 10% too large.", "The ground state's moments on plutonium are the spins alone, without the orbital moments that spin–orbit coupling brings. The real moments on plutonium, and their order, may be quite different, and in many such metals they vanish.", "DFT can miss strong correlation in the 5f bands of plutonium, so the real states at the Fermi level may be quite different.", "r²SCAN can give a metal moments that are too large, or that the real one lacks, and can choose the wrong order."], "caution": "The crystal's structure or ground state is in some doubt; see the notes after the results.", "values": {"filled_shells": {"Pu 6d": {"electrons_per_atom": 2.5, "centre_eV": -3.34, "lower_mark_eV": -6.0, "upper_mark_eV": -0.8}, "Pu 5f": {"electrons_per_atom": 5.3, "centre_eV": -1.33, "lower_mark_eV": -2.6, "upper_mark_eV": -0.2}, "Ir 5d": {"electrons_per_atom": 7.8, "centre_eV": -3.08, "lower_mark_eV": -5.4, "upper_mark_eV": -0.7}}, "states_at_the_fermi_level_per_eV_per_atom": 1.21, "mean_states_per_eV_per_atom_in_ranges_from_the_fermi_level": {"−1.5 to 0 eV": 1.65, "−0.3 to 0 eV": 1.51, "0 to 0.3 eV": 1.65, "0 to 1.5 eV": 1.06}, "shares_at_the_fermi_level_percent": {"Pu 5f": 59, "Ir 5d": 27, "Pu 6d": 10, "the rest": 5}, "states_at_the_fermi_level_per_eV_per_atom_of_its_element": {"Pu 6d": 0.35, "Pu 5f": 2.14, "Ir 5d": 0.49}}, "structure": {"origin_choice": 2, "cell": {"a": 7.562}, "sites": [["Pu", "8a", 0.125, 0.125, 0.125], ["Ir", "16d", 0.5, 0.5, 0.5]], "relaxed_in": "r²SCAN", "starting_structure": "a measured one from the Crystallography Open Database"}, "ground_state": {"method": "r²SCAN", "program": "our DFT code", "energy_above_hull_meV_per_atom": 0, "magnetic_order": "antiferromagnetic"}, "notes_on_the_results": {"notes": ["Within 1.5 eV of the Fermi level the density of states, per eV and atom and averaged over about 0.1 eV, is highest (2.80) at −1.45 eV. It stays above half of that from −1.93 to −0.78 eV, which reaches beyond those 1.5 eV. Within 1.5 eV of the Fermi level it is lowest (0.55) at +1.20 eV.", "The remaining notes are on the crystal's structure and ground state.", "In its magnetic order, a distortion strains the crystal by up to 0.6%, which is averaged out in the structure that is given."]}, "run_times": {"this_property": ["Our DFT code, r²SCAN single point with density of states (12 atoms, 8×8×8 k-mesh, 14×14×14 k-mesh for the density of states, spin-polarised): 79 s on 16 vCPUs (AMD EPYC)."]}}